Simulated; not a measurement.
{"title": "AlCl₃(g) + NH₂* → NH(AlCl₂)* + HCl(g), at a surface Al atom on AlN(10-10)", "sort": "exchange with a surface group", "process": "epitaxy on AlN from the vapour, or its doping, pretreatment or contamination", "equation": "AlCl₃(g) + NH₂* → NH(AlCl₂)* + HCl(g)", "surface": "AlN(10-10): the unreconstructed m-plane. It is clean but for the reacting site. The site is two bonded surface atoms (Al and N), of which the first bears NH₂ and the second H. The step takes place at the first of those two atoms. In the equation, * marks a group on the surface.", "molecules": ["aluminium trichloride"], "series": [{"series": "exchange with a surface group, as the reaction changes (crystal: AlN; face: (10-10); cover of the other sites: none; other atom's group: H; at a surface Al atom)", "what_changes": "the reaction", "here": "AlCl₃(g) + NH₂* → NH(AlCl₂)* + HCl(g)"}, {"series": "exchange with a surface group, as the crystal changes (reaction: AlCl₃(g) + NH₂* → NH(AlCl₂)* + HCl(g); face: (10-10); cover of the other sites: none; other atom's group: H)", "what_changes": "the crystal", "here": "AlN, at a surface Al atom"}], "method": {"slab": "The slab has 6 atomic layers, and was built at the bulk's r²SCAN+rVV10 lattice constants. Its lowest two layers are held, as is the underside's ending of H. The top's reconstruction and cover were chosen, and weren't tested against others. For this record DFT relaxed all but the 48 held atoms of the slab's 116 (Al₄₈N₄₉H₁₉), in a periodic cell of 12.42 by 9.95 Å at 90° (1.23 nm²) that is 25 Å high. Any DFT that went into making the slab beforehand, as for its lattice constants, was done in our DFT code, another plane-wave PAW code.", "dft": "Plane-wave PAW DFT in VASP 6.6.1, with a cutoff of 500 eV, a 2×2 mesh of k-points shifted from Γ by 0.5 and 0.5 of a step, Gaussian smearing of 0.02 eV and a dipole correction. Each gas is one molecule in a box, at the same cutoff. The PAW datasets are VASP's Al, Cl_h, H_GW and N_GW_new, whose projectors are applied in real space on slabs. Structures were converged on r²SCAN+rVV10's own forces, to 0.03 eV/Å unless a doubt says otherwise, by our optimiser, in which a learned potential only chooses the next point, or for some of this step's minima by a preconditioned L-BFGS on DFT's forces alone. Each energy is then a single point from a fresh start, with its total moment held at a whole number. Where a closed shell on a slab had orbitals that polarise easily, or a narrow gap, a start with opposed moments was tried too, and a triplet if that won, if the gap was narrow or, in r²SCAN+rVV10, if one atom had filled and empty levels close together. A molecule with a small gap was tried at other total moments. Other methods began from r²SCAN+rVV10's moments, and on a slab kept an open shell's total. The lowest state is given, and that search can miss a lower one. The values in HSE06-D3(BJ), rev-vdW-DF2 and RPBE are such single points on r²SCAN+rVV10's structures, and not those methods' own minima or saddles. RPBE has no dispersion term, so can put a state that dispersion binds, as it does a large adsorbed molecule, far too high. Short launches in RPBE start each run, seed its spins, and print the charges of r²SCAN+rVV10's orbitals, which they then hold still. Their energies and forces, of which VASP can warn, aren't used.", "search": "Paths were searched with the potential PET-MAD (PET-MAD-S 1.6, learned from r²SCAN without spin), with D3(BJ) added. From 2 choices of reacting atoms it relaxed 80 poses with the bonds half made, tried to climb from 15 of them to saddles, and drove the bonds from 10 other starts, and found 5 paths, repeats included. 2 of the lowest paths were then tried in DFT. The record gives one that runs downhill from the gas if there is one, and otherwise the lowest, preferring those without side reactions. A lower path, or another reaction altogether, may exist. Any barrier between the gas and the path's start wasn't searched for in DFT. For the adsorbed gas, DFT also began from a like step's form, with this step's elements put in and relaxed on a learned potential.", "zero_point_terms": "They are harmonic, from the vibrations of 8 atoms at and around the reacting bonds, with all the others held. Each is for r²SCAN+rVV10's own states, and needn't suit a method whose value is between others. DFT's are from central differences of 0.03 Å, which soften the turning of an X–H, so that a free H₂'s or HF's reads up to about 200i cm⁻¹. "}, "known_errors": ["This sort of step hasn't been checked against measurements. Where 17 of our saddles' energies from the gas were set against experiments, mostly for small molecules on silicon and metals, r²SCAN+rVV10 was off by 0.38 eV on average (70% of their mean size), and too low in 16. On the same structures the error was 0.30 eV (55%) in rev-vdW-DF2, 0.28 eV (51%) in RPBE. These checks, and any counts of repeated searches, are from calculations in our DFT code, another code. On our DFT code's structures for 81 cases, VASP's barriers and energies differed from that code's by a mean 0.016 eV in r²SCAN+rVV10 (1.4% of their mean size), by 0.009 eV or less in HSE06-D3(BJ) and RPBE (under 1%), and by 0.031 eV in rev-vdW-DF2 (3%). In the 38 quickest of 64 cases that were repeated whole, r²SCAN+rVV10's values differed by a median 0.013 eV (1%). But three of those searches ended with another path or site, and had values up to fourfold, or 1.5 eV, apart.", "In 94 random steps of this kind, a second search with two to four times the tries found a path more than 0.1 eV lower, or one with no barrier, in 6, where barriers averaged 1.0 eV. Six slower ones hadn't ended, and neither search can find a mechanism that wasn't among its routes.", "In our DFT code, a finer k-mesh moved barriers and reaction energies by under 0.01 eV on average (under 1%), and by 0.17 eV at most.", "Energies are electronic ones, extrapolated to no smearing, with no zero-point, thermal or entropy terms and no spin–orbit coupling. They hold for this slab and coverage, and the slab's size wasn't varied for this case."], "doubts": ["Some of these results are doubtful; see the notes after them."], "reacting_bonds": {"site_and_mechanism": "the two bonds swap partners", "bonds_to_form": ["Al117–N114", "Cl118–H116"], "bonds_to_break": ["N114–H116"], "bonds_free_to_break_or_stay": ["Al117–Cl118"]}, "outcome": "No saddle was found, and the barrier is unknown. A rough scan of the bonds' lengths rose 0.48 eV above both the path's start and the products apart.", "values": [{"quantity": "barrier", "definition": "No saddle was found, in r²SCAN+rVV10. The other methods didn't test that.", "eV": null}, {"quantity": "adsorption energy", "definition": "The energy of the adsorbed complex less that of the reactants apart. It's negative where the gas binds, before it reacts. Only places near the reacting sites were searched.", "eV": {"r²SCAN+rVV10": -4.08, "HSE06-D3(BJ)": -4.36, "rev-vdW-DF2": -3.81, "RPBE": -2.61}, "agreement": "The slab's 3 methods with dispersion agree on the sign, and span 0.55 eV, or 13% of r²SCAN+rVV10's value. RPBE, without dispersion, has the same sign as r²SCAN+rVV10.", "zero_point_term_to_add_eV": {"r²SCAN+rVV10": 0.05}}, {"quantity": "reaction energy", "definition": "The energy of the products apart less that of the reactants apart. It's negative where the step releases energy. The surface after was relaxed from this path's end, and may not be in its lowest form.", "eV": {"r²SCAN+rVV10": -1.5, "HSE06-D3(BJ)": -1.75, "rev-vdW-DF2": -1.4, "RPBE": -0.68}, "agreement": "The slab's 3 methods with dispersion agree on the sign, and span 0.35 eV, or 23% of r²SCAN+rVV10's value. RPBE, without dispersion, has the same sign as r²SCAN+rVV10.", "zero_point_term_to_add_eV": {"r²SCAN+rVV10": -0.13}}], "notes": ["A separate search over sites and conformers found no product of this equation alone that lies more than 0.05 eV below this path's.", "HSE06-D3(BJ)'s exact exchange is on VASP's coarser grid (PRECFOCK = Fast). "], "states": {"about": "All of these are r²SCAN+rVV10's, unless a key names another method. An atom's number is its place in the cell, and a bonded neighbour is any atom within about 1.3 times the sum of the covalent radii, which at a saddle can be a mere contact. Energies count from the surface before the step, with any arriving gas far away. Stiff vibrations are the harmonic ones above 1300 cm⁻¹, of the atoms around the reacting bonds alone. A slab's gap and edges are those of the whole thin slab at its k-points, surface states and underside included, so they aren't the material's own. Those points omit Γ, so they can overstate even the slab's gap, and serve only to compare states. Where a molecule has no bound empty level, its LUMO is a state of its box. The dipole is the whole cell's, and is positive where its positive end is on top. Bader's charges are from VASP's smooth valence density, in basins that critic2 found, and in tests lay up to 0.23 e from those of our DFT code (about 6% of Si's, and 10% of H's). ", "in_order": [{"state": "the surface before the step", "is": "a minimum", "lengths_Å": {"N114–H116": 1.02}, "stiff_vibrations_per_cm": [1565, 3415, 3509], "bonded_neighbours_Å": {"N114": "H116 1.02, H115 1.02, Al2 1.99, Al3 2.07", "H116": "N114 1.02"}, "bader_charges_e": {"N114": -1.66, "H116": 0.41}, "gap_eV": {"r²SCAN+rVV10": 3.08, "HSE06-D3(BJ)": 3.81}, "band_edges_from_the_vacuum_eV": {"r²SCAN+rVV10": {"highest_filled": -5.12, "lowest_empty": -2.04}, "HSE06-D3(BJ)": {"highest_filled": -5.61, "lowest_empty": -1.8}}, "dipole_e_Å": 1.3}, {"state": "the arriving gas", "is": "a molecule of AlCl₃", "lengths_Å": {"Al117–Cl118": 2.06}, "bonded_neighbours_Å": {"Al117": "Cl119 2.06, Cl118 2.06, Cl120 2.06", "Cl118": "Al117 2.06"}, "bader_charges_e": {"Al117": 2.36, "Cl118": -0.79}, "homo_lumo_gap_eV": {"r²SCAN+rVV10": 6.51, "HSE06-D3(BJ)": 7.16}}, {"state": "the adsorbed complex", "is": "a minimum off the path, the lowest that was found with the gas whole, which may lie at another site", "energy_eV": -4.08, "lengths_Å": {"Al117–Cl118": 2.24, "Al117–N7": 1.84, "Cl118–Al11": 2.36}, "stiff_vibrations_per_cm": [1578, 3394, 3486], "bonded_neighbours_Å": {"N7": "Al117 1.84, Al27 1.88, Al3 1.93, Al28 1.94", "Al11": "N15 1.78, N32 1.88, N31 1.90, Cl118 2.36", "Al117": "N7 1.84, Cl120 2.13, Cl119 2.16, Cl118 2.24", "Cl118": "Al117 2.24, Al11 2.36"}, "bader_charges_e": {"N7": -2.4, "Al11": 2.38, "Al117": 2.39, "Cl118": -0.85, "sum over the atoms from the gas": -0.08}, "gap_eV": {"r²SCAN+rVV10": 3.32, "HSE06-D3(BJ)": 4.11}, "dipole_e_Å": 0.73, "other_bonds_since_the_reactants": "N7–Al117 and Al11–Cl118 formed"}, {"state": "the path's start", "is": "a minimum", "energy_eV": -3.08, "lengths_Å": {"Al117–N114": 1.9, "Cl118–H116": 3.39, "N114–H116": 1.02, "Al117–Cl118": 2.09}, "other_bonds_since_the_reactants": "Al1–Cl120 formed, and Al3–N114 parted"}, {"state": "the path's end", "is": "no minimum, but the point to which the atoms were dragged", "energy_eV": -1.02, "lengths_Å": {"Al117–N114": 1.84, "Cl118–H116": 1.64, "N114–H116": 1.39, "Al117–Cl118": 2.24}, "other_bonds_since_the_reactants": "Al1–Cl120 formed, and Al3–N114 parted"}, {"state": "the surface after the step", "is": "a minimum", "lengths_Å": {"Al117–N114": 1.9}, "stiff_vibrations_per_cm": [3477], "bonded_neighbours_Å": {"N114": "H115 1.02, Al117 1.90, Al2 2.04, Al1 2.05", "Al117": "N5 1.84, N114 1.90, Cl120 2.12, Cl119 2.31"}, "bader_charges_e": {"N114": -1.98, "Al117": 2.38}, "gap_eV": {"r²SCAN+rVV10": 3.28, "HSE06-D3(BJ)": 4.04}, "band_edges_from_the_vacuum_eV": {"r²SCAN+rVV10": {"highest_filled": -5.88, "lowest_empty": -2.6}, "HSE06-D3(BJ)": {"highest_filled": -6.39, "lowest_empty": -2.35}}, "dipole_e_Å": 0.79, "other_bonds_since_the_reactants": "Al1–N114, N5–Al117 and Al9–Cl119 formed, and Al3–N114 parted"}, {"state": "the leaving gas", "is": "a molecule of HCl", "lengths_Å": {"Cl118–H116": 1.28}, "stiff_vibrations_per_cm": [2974], "bonded_neighbours_Å": {"H116": "Cl118 1.28", "Cl118": "H116 1.28"}, "bader_charges_e": {"H116": 0.29, "Cl118": -0.29}, "homo_lumo_gap_eV": {"r²SCAN+rVV10": 7.79, "HSE06-D3(BJ)": 8.31}}]}, "structures": {"about": "Positions in Å of the reacting groups and the atoms that hold them, with the vacuum along +z. The slab is periodic in its plane, so two bonded atoms may be printed a cell apart. The minima and saddles are r²SCAN+rVV10's.", "the path's start": "Al1 1.55 2.57 13.70; Al2 4.65 2.44 13.74; N5 1.56 4.36 13.70; Al9 1.55 7.53 13.52; N114 4.65 1.88 15.58; H115 4.60 0.85 15.48; H116 5.57 2.04 16.00; Al117 3.38 2.52 16.84; Cl118 3.56 1.54 18.68; Cl119 3.58 4.63 16.92; Cl120 1.46 1.89 15.93", "the surface after the step": "Al1 1.70 2.38 13.69; Al2 4.42 2.48 13.82; N5 1.57 4.29 13.71; Al9 1.61 7.54 13.70; N114 2.98 2.64 15.25; H115 2.98 1.98 16.03; Al117 1.95 4.21 15.51; Cl119 2.34 6.46 15.85; Cl120 0.45 3.78 16.94"}, "notes_on_the_results": {"doubts": ["As relaxed, the surface differs from the surface as it was built and described: it has gained 1 Al–N bond.", "This or another case's search met a form of the surface 0.23 eV below the one that it began from, and energies count from the lower. A state that doesn't share that form may be too high by about as much."]}, "run_times": ["relaxations with the learned potential PET-MAD and D3(BJ) (116 atoms): 71 s on 8 vCPUs (AMD EPYC).", "search for the step's paths with the learned potential PET-MAD and D3(BJ) (120 atoms): 3,178 s on 16 vCPUs (AMD EPYC).", "r²SCAN+rVV10 relaxation in VASP, with the learned potential PET-MAD choosing the steps, 8 runs (116 to 120 atoms): 359 to 1,916 s each on 32 vCPUs (AMD EPYC, Intel Xeon).", "r²SCAN+rVV10 single point in VASP, after a rough start in RPBE, 11 runs (116 to 120 atoms): 298 to 535 s each on 32 vCPUs (AMD EPYC).", "r²SCAN+rVV10 relaxation of a molecule in VASP, with the learned potential PET-MAD choosing the steps, 2 runs (2 to 4 atoms): 50 to 204 s each on 8 vCPUs (AMD EPYC).", "r²SCAN+rVV10 single point of a molecule in VASP, after a rough start in RPBE, 2 runs (2 to 4 atoms): 111 to 125 s each on 8 vCPUs (AMD EPYC).", "r²SCAN+rVV10 search for saddles and their ends in VASP, with the learned potential PET-MAD choosing the steps (120 atoms): 32,790 s on 32 vCPUs (AMD EPYC).", "r²SCAN+rVV10 relaxation in VASP, by a preconditioned L-BFGS (120 atoms): 1,782 s on 32 vCPUs (AMD EPYC).", "rev-vdW-DF2 single point of a molecule in VASP, after a rough start in RPBE, 2 runs (2 to 4 atoms): 43 to 46 s each on 8 vCPUs (AMD EPYC, Intel Xeon).", "RPBE single point of a molecule in VASP, after a rough start in RPBE, 2 runs (2 to 4 atoms): 27 s each on 8 vCPUs (Intel Xeon).", "HSE06-D3(BJ) single point of a molecule in VASP, after a rough start in RPBE, 2 runs (2 to 4 atoms): 34 to 38 s each on 8 vCPUs (AMD EPYC, Intel Xeon).", "rev-vdW-DF2 single point in VASP, after a rough start in RPBE, 3 runs (116 to 120 atoms): 285 to 448 s each on 16 vCPUs (AMD EPYC, Intel Xeon).", "RPBE single point in VASP, after a rough start in RPBE, 3 runs (116 to 120 atoms): 204 to 272 s each on 16 vCPUs (AMD EPYC, Intel Xeon).", "HSE06-D3(BJ) single point in VASP, after a rough start in RPBE, 3 runs (116 to 120 atoms): 1,510 to 3,475 s each on 32 vCPUs (AMD EPYC, Intel Xeon).", "r²SCAN+rVV10 force constants by finite differences in VASP, 3 runs (116 to 120 atoms): 2,653 to 9,302 s each on 32 vCPUs (AMD EPYC, Intel Xeon).", "r²SCAN+rVV10 force constants by finite differences in VASP, 2 runs (2 to 4 atoms): 306 to 644 s each on 8 vCPUs (AMD EPYC).", "search for the lowest product with the learned potential PET-MAD and D3(BJ) (120 atoms): 324 s on 16 vCPUs (AMD EPYC)."]}